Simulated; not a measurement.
{"formula": "AgPS3", "space_group": "P4_2/mnm", "property": "orbital make-up of the electronic states", "method": {"name": "r²SCAN+rVV10, with Löwdin's projections of the states", "program": "our DFT code", "known_error": "In our tests on 61 crystals, our DFT code and VASP agreed within 0.05 eV on a centre and 1 point on a share nine times in ten, but another choice of orbitals often changes a share by 10 to 60% of itself, and typically moves a centre by 0.1 eV, or by 0.3 for an early metal's d and 0.7 for a metal's p."}, "notes": ["Our DFT code projects the states on free atoms' orbitals, made orthogonal by Löwdin's method, and our own script averages over energy, so counts and shares are approximate.", "A shell's centre is the mean energy of the middle 80% of its filled states, over all its element's atoms, and its marks are the means around their 10% and 90% points. Its count includes its share of the bonds, so a formally empty shell has one too.", "Energies are from the valence-band top, and states are counted down to −12 eV, or −17 for P 3p and S 3p. A shell may have gaps between its marks, so its centre is a mean and needn't be a level. Weight in a distant band can pull a mark far out, and the centre too.", "The shares of the highest filled and the lowest empty state are means over any states that are degenerate with them. Those within 0.3 eV can differ, since a flatter band nearby can outweigh that state.", "The rest of the states lies in shells that aren't named, such as most elements' outer s, or in no orbital, as between the atoms. Most metals' empty p shells aren't projected on, so their neighbours' counts and shares take in part of that weight.", "The remaining notes are on the crystal's structure and ground state.", "r²SCAN+rVV10 puts Cu's and Ag's filled d levels too high, so such a compound's gap is typically 0.6 to 1.1 eV too narrow, and can close."], "caution": "The crystal's structure or ground state is in some doubt; see the notes after the results.", "structure": {"cell": {"a": 5.345, "c": 16.301}, "sites": [["Ag", "4d", 0, 0.5, 0.25], ["P", "4e", 0, 0, 0.0878], ["S", "4f", 0.2074, 0.2074, 0], ["S", "8j", 0.2678, 0.2678, 0.3526]], "relaxed_in": "r²SCAN+rVV10", "starting_structure": "a guess, made by putting other elements into another crystal's structure, and relaxing or resizing it with learned potentials"}, "values": {"filled_shells": {"Ag 4d": {"electrons_per_atom": 9.8, "centre_eV": -3.21, "lower_mark_eV": -4.5, "upper_mark_eV": -1.3}, "P 3p": {"electrons_per_atom": 2.8, "centre_eV": null, "lower_mark_eV": null, "upper_mark_eV": -3.7}, "S 3p": {"electrons_per_atom": 4.5, "centre_eV": -3.21, "lower_mark_eV": -6.8, "upper_mark_eV": -0.7}}, "shares_within_0.3_eV_of_the_valence_band_top_percent": {"S 3p": 76, "Ag 4d": 21, "P 3p": 1, "the rest": 2}, "shares_within_0.3_eV_of_the_conduction_band_bottom_percent": {"S 3p": 52, "P 3p": 16, "Ag 4d": 1, "the rest": 31}, "shares_of_the_highest_filled_state_percent": {"S 3p": 79, "Ag 4d": 20, "the rest": 1}, "shares_of_the_lowest_empty_state_percent": {"S 3p": 48, "P 3p": 27, "the rest": 24}}, "ground_state": {"method": "r²SCAN+rVV10", "program": "our DFT code", "energy_above_hull_meV_per_atom": 21, "magnetic_order": "none"}, "notes_on_the_results": {"notes": ["Part of P 3p lies far down, among the s bands, which pull its lower mark down to −13.9 eV, and can pull its centre too, which comes out at −8.00 eV, so neither is given as a value.", "The remaining notes are on the crystal's structure and ground state.", "The crystal lies 21 meV per atom above another structure of this formula, a measured one (COD 2105351) in space group C2/m."]}, "run_times": {"this_property": ["Our DFT code, r²SCAN+rVV10 single point with density of states (20 atoms, 75 k-points, 484-point k-mesh for the density of states): 30 s on 16 vCPUs (AMD EPYC)."]}}